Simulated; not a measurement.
{"formula": "Sr3Ag2Sn", "space_group": "Cmmm", "property": "plasma frequency and Fermi velocity", "method": {"name": "r²SCAN", "program": "The DFT code and BoltzTraP2 26.3.1", "known_error": "In our tests on 28 metals, its plasma frequencies missed the measured ones by 13% in the median and were mostly too high, most of all in the magnets Fe and FeSn, at 1.7 and 2.6 times the measured."}, "notes": ["BoltzTraP2 interpolated the bands from 3457 irreducible k-points. The sums over the Fermi surface are at 300 K, without spin–orbit coupling. The plasma frequency is Drude's, unscreened. All electrons are taken to have one mean free path λ, which isn't calculated. Correlations that make electrons heavier are left out."], "structure": {"cell": {"a": 5.608, "b": 16.81, "c": 3.927}, "sites": [["Sr", "2a", 0, 0, 0], ["Sr", "4i", 0, 0.3317, 0], ["Ag", "4j", 0, 0.167, 0.5], ["Sn", "2c", 0.5, 0, 0.5]], "relaxed_in": "r²SCAN", "starting_structure": "a calculated one from the Alexandria database"}, "values": {"plasma_frequency_eV": 3.72, "rms_fermi_velocity_1e5_m_per_s": 6.89, "resistivity_times_mean_free_path_1e-16_ohm_m2": 26.1, "lowest_plasma_frequency_eV": 2.78, "highest_plasma_frequency_eV": 5.07, "resistivity_times_mean_free_path_along_best_axis_1e-16_ohm_m2": 14.8, "resistivity_times_mean_free_path_along_worst_axis_1e-16_ohm_m2": 42.4}, "ground_state": {"method": "r²SCAN", "program": "dft", "energy_above_hull_meV_per_atom": 98, "magnetic_order": "none"}, "notes_on_the_results": {"notes": ["The plasma frequency is 5.07 eV along c, 2.85 along b and 2.78 along a, with a root mean square of 3.72. On their own k-mesh, these sums have 0.34 states per eV and atom at the Fermi level.", "The resistivity times λ is 14.8 × 10⁻¹⁶ Ω m² along c, 42.0 along a and 42.4 along b, with a harmonic mean of 26.1."]}, "run_times": {"this_property": ["r²SCAN single point with band energies (6 atoms, 240 k-points, bands at 79 k-points): 18 s on 4 vCPUs (AMD EPYC).", "r²SCAN single point with band energies, 9 runs (6 atoms, 240 k-points): from 10 s (bands at 198 k-points) to 25 s (bands at 1,729 k-points) on 16 vCPUs (AMD EPYC), summing to 2.3 min.", "BoltzTraP2, band interpolation and Boltzmann transport, 4 runs (6 atoms, 3 bands): from 5 s (79 irreducible k-points) to 11 s (1,300 irreducible k-points) on 4 vCPUs (AMD EPYC), summing to 26 s.", "BoltzTraP2, band interpolation and Boltzmann transport (6 atoms, 3 bands, 3,457 irreducible k-points): 2.1 min on 32 vCPUs (AMD EPYC).", "Together these used 1.8 vCPU-hours."]}}